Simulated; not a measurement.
{"material": "amorphous Ta₅₂Ba₁₉Ti₁₇Ge₁₂ oxide", "nominal_atomic_percent": {"Ba": 6.19, "Ge": 3.91, "O": 67.43, "Ta": 16.94, "Ti": 5.54}, "how_its_cells_were_made": "The learned potential PET-MAD-S 1.6 cooled 6 melts of about 100 atoms (starting temperature 4000 to 4400 K) at 87 to 97 K/ps, with its pressure corrected to DFT's, to 45% of their starting temperature, and then to 300 K in a few ps. VASP, in r²SCAN+rVV10 without spin, then relaxed each glass's atoms and volume at 0 K. Springs kept the hot anions from pairing. So fast a quench leaves more disorder than a real glass has, and the composition may really crystallise or unmix.", "cell": "Number 5 of 6. One cell's values scatter about the glass's.", "atoms_in_the_cell": {"Ba": 6, "Ge": 4, "O": 66, "Ta": 16, "Ti": 6}, "structure": {"method": "A learned potential's quench, last relaxed in r²SCAN+rVV10 by our DFT code.", "cubic_cell_side_angstrom": 11.291, "positions_angstrom": {"Ba": [[6.03, 11.25, 9.03], [1.56, 10.49, 7.94], [9.37, 8.57, 3.38], [5.96, 8.0, 5.98], [8.95, 1.8, 0.39], [10.8, 5.8, 0.71]], "Ge": [[5.82, 7.68, 2.0], [4.11, 1.68, 6.62], [8.01, 4.28, 8.53], [0.63, 2.74, 10.05]], "O": [[7.07, 7.21, 3.18], [9.48, 7.42, 9.72], [8.6, 2.43, 6.23], [4.57, 3.25, 9.27], [10.6, 10.94, 11.2], [8.73, 8.09, 6.43], [2.07, 10.87, 0.86], [10.18, 3.82, 4.99], [5.8, 8.75, 8.52], [5.89, 1.42, 6.79], [4.23, 1.09, 0.09], [11.26, 10.32, 2.75], [10.07, 1.45, 3.54], [6.01, 4.97, 2.19], [11.01, 3.85, 7.56], [6.77, 0.35, 0.76], [1.52, 2.04, 0.11], [8.62, 3.53, 2.46], [7.46, 4.26, 4.56], [7.42, 10.32, 6.07], [8.18, 10.15, 10.05], [10.17, 9.31, 8.18], [1.34, 4.97, 5.71], [7.54, 5.13, 9.96], [4.07, 0.3, 2.52], [5.08, 6.15, 9.09], [1.64, 10.67, 5.16], [4.97, 5.66, 6.19], [0.02, 1.48, 8.91], [1.56, 1.15, 3.1], [4.35, 6.96, 2.54], [0.7, 9.14, 10.23], [8.8, 2.77, 8.81], [0.44, 4.33, 2.83], [8.98, 0.39, 7.44], [8.19, 5.65, 1.11], [2.99, 6.93, 4.71], [8.85, 5.56, 7.67], [0.06, 6.72, 7.28], [1.74, 3.73, 9.13], [5.83, 9.4, 2.25], [11.26, 1.33, 6.03], [9.49, 6.0, 3.62], [4.94, 9.69, 10.91], [3.1, 8.4, 9.01], [2.37, 5.75, 1.91], [1.07, 6.23, 9.62], [3.68, 1.24, 5.0], [6.54, 3.15, 0.08], [4.6, 4.88, 0.2], [10.18, 10.32, 5.21], [3.76, 4.43, 3.9], [3.6, 3.04, 1.56], [3.79, 3.41, 6.7], [7.48, 1.29, 4.3], [3.53, 0.67, 7.88], [2.77, 9.27, 3.07], [0.59, 7.07, 3.66], [1.31, 8.05, 1.13], [6.55, 4.07, 7.62], [6.11, 7.23, 0.28], [10.65, 3.59, 10.81], [4.44, 9.87, 5.3], [10.01, 8.64, 0.78], [2.93, 5.6, 7.58], [3.45, 7.34, 11.2]], "Ta": [[2.33, 7.44, 2.93], [5.24, 10.83, 1.08], [9.76, 9.36, 10.25], [2.57, 1.34, 1.51], [3.33, 10.78, 4.26], [0.5, 9.82, 0.98], [4.81, 7.93, 9.86], [4.8, 4.69, 7.88], [9.68, 7.23, 7.85], [1.17, 5.16, 7.94], [4.74, 3.02, 11.1], [0.11, 0.34, 4.31], [11.26, 5.21, 4.27], [7.74, 5.28, 3.02], [8.76, 2.79, 4.22], [10.21, 2.17, 7.42]], "Ti": [[3.28, 5.29, 5.41], [9.15, 10.01, 6.67], [3.96, 4.93, 2.16], [6.66, 5.29, 0.21], [1.94, 7.7, 10.33], [7.43, 0.92, 6.05]]}}, "density": {"method": "The volume that VASP's r²SCAN+rVV10 gave after the learned potential's quench.", "known_error": "It was 4% from the measured density (root mean square) in 45 oxide glasses and dense films.", "g_per_cm3": 6.18}, "thermal_conductivity": {"method": "Calculated by the harmonic theory of Allen and Feldman, in r²SCAN+rVV10 without spin, by our plane-wave PAW DFT code. That relaxed the cell's atoms again at its volume, to 0.003 eV/Å, and found its force constants by perturbation theory, at 500 eV and Γ. They were interpolated to 4×4×4 wavevectors, with the long-ranged forces of the Born charges. A mode's diffusivity sums its couplings to the others by the heat flux, and we gave that sum's delta function a Gaussian's standard deviation of 1.1 meV, which is four spacings of the lower half of the modes. The modes have Bose–Einstein statistics, and the structure is frozen at every temperature. Anharmonicity, the long free paths of sound waves, any electrons' heat and a film's interfaces are left out.", "known_error": "It usually reads low, and it failed its check on films. For about 55 bulk oxide glasses at room temperature, it gave a median 0.8 of the measured value, and 0.65 to 1.1 for eight in ten. About a quarter of those were measured as diffusivities, which we multiplied by our own heat capacities. For 19 oxide and nitride films the median was 0.8 too, but that range was 0.5 to 1.6, and it predicted the changes between one laboratory's films no better than assuming none. In–Zn and In–Ga–Zn oxides read 0.45 to 0.75, and no oxide of Hf or Zr could be checked. Other temperatures are nearly unchecked, and the cold values can be much lower still, as Si₃N₄'s was at 100 K.", "at_300_k_w_per_m_k": 0.584, "along_x_y_and_z_at_300_k_w_per_m_k": [0.562, 0.639, 0.55], "by_temperature_w_per_m_k": {"100 K": 0.313, "150 K": 0.414, "200 K": 0.488, "250 K": 0.543, "300 K": 0.584, "400 K": 0.636, "500 K": 0.666, "600 K": 0.684}}, "dielectric_response": {"method": "Perturbation theory in r²SCAN+rVV10 by our DFT code, on a shifted 2×2×2 mesh, with the ions' part from the harmonic modes at Γ. One soft mode can dominate that part in a cell.", "known_error": "These weren't themselves checked against measurements. In 356 oxide cells both constants were a median 2% above those of a method in VASP, whose static constant erred by about 25% against measured oxides. That one was 1.6 to 1.8 times too high for five of nine films with much La or Zr, and only 0.4 to 0.6 of the four highest measured constants, those of Nb₂O₅, SrTa₂O₆, LaLuO₃ and a bismuth borate.", "electronic_dielectric_constant": 3.91, "static_dielectric_constant": 16.8, "mean_born_charges_e": {"Ba": 2.89, "Ge": 3.88, "O": -2.33, "Ta": 5.87, "Ti": 4.45}}, "run_times": ["r²SCAN+rVV10 relaxation, perturbation theory with a field and Allen–Feldman sums in our DFT code (98 atoms): 533 s on 16 vCPUs (AMD EPYC)."]}